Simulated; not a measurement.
{"formula": "BeAl2S4", "space_group": "I-4", "property": "band gap", "method": {"name": "HSE06, without phonons or spin–orbit coupling, but for the values that name the coupling", "program": "dft", "known_error": "In our tests on 150 semiconductors to which it gave 1 to 4 eV, HSE06 missed the measured gap by 0.3 eV on average, and was up to about 1 eV too narrow in ionic ones."}, "notes": ["HSE06's band edges were sought on its k-mesh, at points where the ground state's bands lie at or near their edges, and where its own levels pointed to a narrower gap. So a place that symmetry doesn't fix is usually taken from those bands, and is only rough.", "Coordinates of k are in the reciprocal axes of the conventional cell."], "values": {"band_gap_eV": 3.93, "gap_type": "indirect, but nearly direct", "valence_top_at": "near k = (0.28, 0.29, 0)", "conduction_bottom_at": "Γ", "least_direct_gap_eV": 3.96, "least_direct_gap_at": "Γ", "band_gap_with_spin_orbit_eV": 3.93}, "structure": {"cell": {"a": 5.099, "c": 10.307}, "sites": [["Be", "2a", 0, 0, 0], ["Al", "2b", 0, 0, 0.5], ["Al", "2c", 0, 0.5, 0.25], ["S", "8g", 0.2347, 0.2435, 0.8772]], "relaxed_in": "r²SCAN", "starting_structure": "a calculated one from the Open Quantum Materials Database"}, "ground_state": {"method": "r²SCAN", "program": "dft", "energy_above_hull_meV_per_atom": 8, "band_gap_eV": 3.37, "magnetic_order": "none"}, "notes_on_the_results": {"notes": ["Spin–orbit coupling doesn't change the gap in r²SCAN on this structure, and so is taken not to change HSE06's.", "The remaining notes are on the crystal's structure and ground state.", "The crystal lies 8 meV per atom above another structure of this formula, one from OQMD in space group I-42m."]}, "run_times": {"this_property": ["HSE06 single point with band energies (7 atoms, 4×4×4 k-mesh, bands at 2 k-points): 14 s on 16 vCPUs (Intel Xeon).", "r²SCAN+SOC single point with band energies (7 atoms, 75 k-points, with a search for the band edges over many further k-points): 10 s on 16 vCPUs (Intel Xeon).", "Together these used 6.4 vCPU-minutes.", "Of these, the runs added for a study of the band edges with spin–orbit coupling (methods run: r²SCAN+SOC) used 2.7 vCPU-minutes.", "A calculation may also rest on runs that weren't added for it."]}}